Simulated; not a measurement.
{"material": "amorphous SiO₂/largely crystalline HfO₂ with an oxide layer of 50% Mg and 50% Nb", "family": "dipole layers between amorphous silica and largely crystalline hafnia", "design": {"dopant": "Nb", "codopant": "Mg", "share": 50}, "added_cations_1e14_per_cm2": {"Mg": 3.63, "Nb": 3.63}, "method": "Learned potentials made this structure. NEP89 quenched the two films, and PET-MAD relaxed them, and then, with every mass set to 25 u, melted the middle of the stack at 5000 K, held it at 3200 K for 4.5 ps, cooled it to 1400 K in 9 ps and then to 100 K, and relaxed it. r²SCAN at 500 eV (PAW, Γ point, dipole correction) then relaxed it for up to 12 steps, towards 0.12 eV/Å. Atoms tagged 0 stayed where the potentials put them, and those tagged 2 moved as one body. The undoped stacks' and crystalline oxides' values were calculated beforehand in the DFT code, with the same PAW files. A threshold shift is the vacuum step of a blank, which is the same stack with a layer of HfO₂, less this stack's.", "check_against_measurements": "This method missed its check: for six elements, differences between mean shifts were 0.32 V off, where 0.25 was allowed and predicting no change gives 0.44. That supports a large change's direction, and not its size. The other quantities are unchecked. No measured shift was compared for Nb.", "limits": "There is no silicon channel, gate metal or fixed charge, and the layer was put at the interface by hand. The potentials have no explicit long-range electrostatics. PET-MAD's energies favour large dipoles more than r²SCAN's do, so it probably exaggerates differences between layers. The slab's free faces can set its gap. The melt's height is fixed by an assumed volume for each oxide, which the added thickness mostly repeats.", "note": "This is one small glass. Its step scatters from glass to glass by 0.6 to 1.2 V, depending on the layer, so only the mean of many is a prediction. A state's shares are as the DFT code divides it among the atoms, and another division would give other shares.", "zero_of_the_shifts": "The blank only adds HfO₂ to HfO₂, which should shift nothing, yet its vacuum step lies 0.26 ± 0.05 V from that of the stack with no layer, for an unknown cause. So the zero of these shifts is unsure by about that much, and those from the blank were mostly more negative than the measured ones. This layer's mean shift is negative from the blank and positive from the stack with no layer, so the calculation doesn't show which way it moves a threshold.", "threshold_shift_of_all_cells_V": {"mean": -0.062, "standard_error": 0.082, "cells": 128, "mean_from_the_stack_with_no_layer": 0.203}, "r2SCAN": {"vacuum_step_hafnia_less_silica_eV": -0.505, "slab_gap_eV": 3.161, "highest_filled_state_shares": {"O": 0.94, "Si": 0.01, "Hf": 0.04, "Mg": 0.0, "Nb": 0.0}, "lowest_empty_state_shares": {"O": 0.34, "Si": 0.01, "Hf": 0.01, "Mg": 0.01, "Nb": 0.63}, "threshold_shift_V": -0.912, "largest_force_left_eV_per_angstrom": 0.09, "dopants": {"Mg": {"effective_coordination_number": 4.65, "oxygen_bond_angstrom": 2.062, "share_of_its_oxygens_on_Si": 0.29, "share_of_its_oxygens_on_Hf": 0.53}, "Nb": {"effective_coordination_number": 4.32, "oxygen_bond_angstrom": 1.899, "share_of_its_oxygens_on_Si": 0.41, "share_of_its_oxygens_on_Hf": 0.29}}, "Si_O_Si_bridges": 43, "oxygens_on_one_Si": 10, "O_O_bonds": 0}, "structure_from_the_learned_potentials": {"cell_angstrom": [10.5, 10.5, 29.0], "elements": "O O O O O O Si O O O O O Si Si O O Si O O Si O O Si Si O O O Si O Si Si O O O O O Si O O O Si O O Si Si Si O Si Si Si Si Si O O Si Si O O O O O Si O O Si O O O O O O O Hf O Hf Hf O Hf Hf Hf O Hf O O O O O O O Hf Hf O Hf Hf O O O O Hf O O O Hf O O O O Hf O O O O O Hf O O O Hf Hf Hf O Hf O O O Hf Hf O O O O O O O O O O Hf Hf O O O Hf O O O O Mg O O O O Mg O Nb Nb O O O O Mg O Nb Nb Mg O", "tags": "1101110100001111010000111111010101100110101000101111100111111001100000012111212122221221212121112122112121121112211121111222212211221222212111221111111111111111111111", "positions_angstrom": [[9.575, 3.692, 12.902], [3.795, 9.962, 13.199], [5.738, 10.232, 6.346], [6.218, 8.512, 15.421], [2.891, 2.62, 14.849], [4.973, 1.961, 9.964], [6.43, 6.566, 7.575], [2.828, 5.749, 11.017], [1.25, 0.537, 7.459], [0.655, 1.933, 5.339], [3.642, 8.702, 6.784], [6.142, 5.999, 9.096], [5.663, 4.324, 12.24], [6.455, 6.684, 10.564], [10.05, 1.37, 9.157], [6.898, 0.418, 11.039], [0.728, 7.141, 7.976], [2.299, 2.019, 9.406], [9.621, 7.134, 5.429], [8.644, 1.46, 8.314], [10.139, 5.967, 7.733], [3.02, 0.403, 5.666], [2.906, 5.209, 12.543], [0.289, 10.243, 13.646], [10.1, 5.363, 14.895], [8.552, 8.757, 11.875], [10.084, 6.39, 12.47], [1.573, 1.814, 15.366], [0.461, 9.756, 5.234], [8.652, 7.153, 12.336], [0.999, 1.764, 8.496], [6.195, 8.288, 10.901], [2.16, 6.698, 7.323], [1.25, 7.342, 9.524], [6.51, 3.157, 11.522], [4.944, 6.432, 6.86], [1.363, 0.512, 5.843], [7.6, 2.286, 9.29], [7.866, 7.043, 13.767], [7.773, 0.113, 8.088], [3.653, 1.122, 9.586], [8.379, 9.39, 5.917], [8.689, 7.619, 16.349], [7.14, 9.61, 6.974], [4.124, 10.233, 6.724], [3.674, 7.267, 7.495], [5.468, 1.446, 14.025], [10.28, 2.947, 6.324], [2.73, 7.171, 10.222], [10.421, 5.04, 13.356], [2.776, 9.696, 11.982], [6.523, 1.91, 10.447], [0.27, 2.704, 14.956], [0.056, 8.493, 7.38], [9.87, 8.713, 5.927], [7.051, 9.448, 11.749], [1.199, 9.872, 12.348], [2.934, 8.196, 11.431], [5.553, 5.763, 11.555], [8.271, 2.616, 14.962], [10.029, 8.976, 14.35], [9.252, 5.818, 6.377], [8.962, 2.128, 6.862], [7.968, 6.385, 11.058], [9.476, 2.426, 13.935], [9.746, 4.379, 5.733], [3.961, 7.389, 9.09], [6.796, 8.162, 7.638], [7.65, 5.815, 6.782], [4.055, 0.388, 8.217], [0.745, 3.134, 7.639], [3.255, 0.127, 10.764], [5.196, 6.655, 22.236], [5.149, 5.971, 16.13], [5.201, 0.343, 18.433], [8.776, 5.867, 18.267], [5.195, 2.771, 23.709], [6.982, 8.316, 19.663], [3.445, 4.067, 23.339], [1.874, 0.42, 18.454], [1.696, 2.771, 23.712], [6.947, 9.318, 23.337], [10.446, 0.288, 21.951], [6.945, 2.817, 21.755], [5.191, 9.409, 19.936], [5.198, 8.023, 23.707], [5.195, 10.463, 23.761], [6.922, 1.718, 18.029], [3.444, 2.816, 21.754], [1.713, 5.688, 18.377], [3.446, 9.317, 23.337], [6.928, 9.694, 18.18], [6.943, 4.067, 23.339], [10.338, 3.095, 19.503], [5.331, 1.638, 20.143], [1.638, 4.171, 19.785], [3.446, 0.289, 21.948], [9.66, 2.147, 17.854], [8.694, 6.653, 22.237], [10.449, 8.067, 21.751], [1.741, 9.415, 19.959], [8.695, 1.637, 20.103], [10.446, 9.315, 23.338], [1.518, 1.686, 19.993], [3.447, 5.54, 21.95], [1.759, 6.881, 20.036], [5.424, 4.164, 19.482], [1.695, 6.653, 22.235], [5.483, 3.16, 16.165], [7.989, 4.876, 16.747], [1.867, 6.314, 16.193], [8.696, 8.022, 23.708], [8.695, 10.464, 23.766], [6.998, 2.893, 19.673], [0.012, 4.59, 17.91], [3.469, 9.72, 18.106], [10.447, 2.815, 21.757], [8.686, 0.368, 18.284], [10.481, 8.425, 19.637], [3.479, 3.172, 19.603], [0.035, 9.96, 18.127], [5.197, 1.404, 22.237], [3.447, 8.066, 21.752], [1.695, 5.213, 23.762], [5.195, 5.213, 23.764], [5.118, 5.788, 18.286], [1.696, 1.403, 22.239], [8.697, 2.772, 23.712], [6.907, 6.8, 18.285], [3.406, 4.564, 18.073], [8.692, 5.213, 23.765], [6.944, 5.539, 21.95], [8.734, 9.465, 19.84], [6.949, 8.068, 21.752], [1.695, 8.021, 23.706], [6.948, 0.291, 21.949], [1.697, 10.462, 23.765], [3.464, 8.322, 19.647], [10.445, 4.067, 23.341], [3.615, 1.712, 18.348], [8.768, 6.973, 20.083], [8.547, 4.261, 19.573], [8.698, 1.404, 22.24], [10.443, 5.539, 21.951], [1.475, 4.669, 13.008], [6.643, 9.661, 13.325], [3.646, 8.63, 15.352], [7.105, 5.6, 15.145], [3.529, 7.078, 17.961], [4.035, 3.95, 12.526], [0.036, 7.102, 18.041], [6.088, 4.396, 13.811], [6.929, 1.666, 16.009], [3.438, 6.186, 13.76], [8.089, 8.825, 15.159], [4.732, 3.0, 14.589], [5.223, 0.344, 16.234], [9.708, 0.944, 13.292], [1.555, 1.608, 16.911], [8.216, 10.47, 16.054], [9.533, 3.644, 16.358], [1.394, 0.372, 14.657], [3.554, 6.827, 15.594], [5.081, 9.877, 14.652], [0.035, 7.024, 15.86], [5.068, 6.862, 20.07]]}, "structure_after_r2SCAN": {"cell_angstrom": [10.5, 10.5, 29.0], "elements": "O O O O O O Si O O O O O Si Si O O Si O O Si O O Si Si O O O Si O Si Si O O O O O Si O O O Si O O Si Si Si O Si Si Si Si Si O O Si Si O O O O O Si O O Si O O O O O O O Hf O Hf Hf O Hf Hf Hf O Hf O O O O O O O Hf Hf O Hf Hf O O O O Hf O O O Hf O O O O Hf O O O O O Hf O O O Hf Hf Hf O Hf O O O Hf Hf O O O O O O O O O O Hf Hf O O O Hf O O O O Mg O O O O Mg O Nb Nb O O O O Mg O Nb Nb Mg O", "tags": "1101110100001111010000111111010101100110101000101111100111111001100000012111212122221221212121112122112121121112211121111222212211221222212111221111111111111111111111", "positions_angstrom": [[9.614, 3.628, 12.696], [3.809, 9.977, 13.113], [5.738, 10.232, 6.346], [6.258, 8.386, 15.239], [2.943, 2.46, 14.649], [4.984, 1.924, 9.991], [6.43, 6.566, 7.575], [2.866, 5.676, 10.923], [1.25, 0.537, 7.459], [0.655, 1.933, 5.339], [3.642, 8.702, 6.784], [6.142, 5.999, 9.096], [5.71, 4.303, 12.182], [6.508, 6.677, 10.537], [10.049, 1.368, 9.153], [6.989, 0.411, 10.96], [0.728, 7.141, 7.976], [2.302, 2.002, 9.409], [9.621, 7.134, 5.429], [8.644, 1.46, 8.314], [10.139, 5.967, 7.733], [3.02, 0.403, 5.666], [2.952, 5.12, 12.447], [0.281, 10.182, 13.462], [10.092, 5.259, 14.723], [8.653, 8.728, 11.711], [10.166, 6.336, 12.32], [1.606, 1.713, 15.19], [0.461, 9.756, 5.234], [8.747, 7.122, 12.182], [0.999, 1.764, 8.496], [6.26, 8.282, 10.83], [2.16, 6.698, 7.323], [1.256, 7.337, 9.521], [6.576, 3.154, 11.463], [4.944, 6.432, 6.86], [1.363, 0.512, 5.843], [7.591, 2.314, 9.234], [7.919, 6.985, 13.578], [7.773, 0.113, 8.088], [3.659, 1.108, 9.586], [8.379, 9.39, 5.917], [8.725, 7.47, 16.134], [7.14, 9.61, 6.974], [4.124, 10.233, 6.724], [3.674, 7.267, 7.495], [5.579, 1.367, 13.906], [10.28, 2.947, 6.324], [2.742, 7.128, 10.207], [10.459, 4.962, 13.188], [2.8, 9.63, 11.912], [6.553, 1.899, 10.414], [0.322, 2.62, 14.749], [0.056, 8.493, 7.38], [9.87, 8.713, 5.927], [7.156, 9.43, 11.64], [1.214, 9.808, 12.194], [2.981, 8.106, 11.446], [5.633, 5.773, 11.56], [8.325, 2.522, 14.765], [10.001, 8.911, 14.122], [9.252, 5.818, 6.377], [8.962, 2.128, 6.862], [8.047, 6.365, 10.91], [9.522, 2.363, 13.73], [9.746, 4.379, 5.733], [3.961, 7.389, 9.09], [6.796, 8.162, 7.638], [7.65, 5.815, 6.782], [4.055, 0.388, 8.217], [0.745, 3.134, 7.639], [3.268, 0.027, 10.674], [5.266, 6.502, 22.02], [5.23, 5.858, 15.947], [5.271, 0.196, 18.257], [8.841, 5.696, 18.105], [5.266, 2.618, 23.493], [7.046, 8.171, 19.458], [3.516, 3.914, 23.123], [1.939, 0.277, 18.238], [1.766, 2.619, 23.496], [7.018, 9.166, 23.121], [10.516, 0.136, 21.735], [7.016, 2.665, 21.539], [5.253, 9.261, 19.744], [5.269, 7.871, 23.491], [5.266, 10.311, 23.545], [6.993, 1.569, 17.83], [3.514, 2.664, 21.538], [1.775, 5.529, 18.17], [3.516, 9.165, 23.121], [6.988, 9.538, 17.975], [7.014, 3.915, 23.123], [10.417, 2.933, 19.298], [5.407, 1.498, 19.933], [1.711, 4.018, 19.57], [3.516, 0.137, 21.731], [9.7, 2.007, 17.646], [8.764, 6.501, 22.021], [10.52, 7.915, 21.535], [1.807, 9.274, 19.746], [8.768, 1.481, 19.894], [10.517, 9.162, 23.122], [1.572, 1.528, 19.78], [3.518, 5.387, 21.734], [1.834, 6.735, 19.812], [5.507, 4.011, 19.256], [1.766, 6.501, 22.019], [5.503, 3.021, 16.068], [8.01, 4.711, 16.602], [1.912, 6.18, 16.005], [8.767, 7.87, 23.492], [8.766, 10.312, 23.55], [7.078, 2.747, 19.47], [0.073, 4.438, 17.712], [3.536, 9.577, 17.904], [10.517, 2.662, 21.541], [8.75, 0.221, 18.085], [10.547, 8.286, 19.427], [3.563, 3.029, 19.391], [0.1, 9.81, 17.91], [5.268, 1.252, 22.02], [3.518, 7.914, 21.536], [1.766, 5.06, 23.546], [5.266, 5.061, 23.548], [5.205, 5.635, 18.078], [1.766, 1.251, 22.023], [8.768, 2.62, 23.496], [6.985, 6.655, 18.097], [3.479, 4.434, 17.872], [8.763, 5.06, 23.549], [7.015, 5.387, 21.733], [8.8, 9.315, 19.635], [7.02, 7.915, 21.536], [1.766, 7.869, 23.49], [7.019, 0.139, 21.733], [1.767, 10.31, 23.548], [3.528, 8.175, 19.432], [10.515, 3.915, 23.125], [3.679, 1.563, 18.155], [8.84, 6.829, 19.879], [8.628, 4.105, 19.405], [8.768, 1.252, 22.024], [10.514, 5.387, 21.735], [1.514, 4.574, 12.877], [6.753, 9.611, 13.212], [3.695, 8.538, 15.186], [7.169, 5.562, 15.023], [3.613, 6.944, 17.72], [4.093, 3.883, 12.396], [0.084, 6.952, 17.833], [6.132, 4.324, 13.748], [6.997, 1.561, 15.818], [3.488, 6.079, 13.66], [8.135, 8.724, 14.991], [4.79, 2.895, 14.477], [5.281, 0.227, 16.077], [9.74, 0.892, 13.061], [1.598, 1.539, 16.743], [8.273, 10.369, 15.88], [9.565, 3.501, 16.178], [1.363, 0.26, 14.523], [3.618, 6.745, 15.492], [5.142, 9.785, 14.503], [0.083, 6.877, 15.711], [5.125, 6.707, 19.85]]}, "run_times": ["melt and quench of 2 cells with the learned potential PET-MAD, 64 runs (166 atoms): 3,460 to 5,289 s each on 4 vCPUs (AMD EPYC).", "r²SCAN relaxation, 128 runs (166 atoms): 103 to 1,461 s each on 16 vCPUs (AMD EPYC, Intel Xeon).", "HSE06 single point, 4 runs (166 atoms): 423 to 511 s each on 16 vCPUs (AMD EPYC)."]}